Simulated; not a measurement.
{"formula": "Sc2RuPt", "space_group": "P4/mmm", "property": "plasma frequency and Fermi velocity", "method": {"name": "r²SCAN", "program": "The DFT code and BoltzTraP2 26.3.1", "known_error": "In our tests on 28 metals, its plasma frequencies missed the measured ones by 13% in the median and were mostly too high, most of all in the magnets Fe and FeSn, at 1.7 and 2.6 times the measured."}, "notes": ["BoltzTraP2 interpolated the bands from 12495 irreducible k-points. The sums over the Fermi surface are at 300 K, without spin–orbit coupling. The plasma frequency is Drude's, unscreened. All electrons are taken to have one mean free path λ, which isn't calculated. Correlations that make electrons heavier are left out."], "structure": {"cell": {"a": 3.262, "c": 6.342}, "sites": [["Sc", "2g", 0, 0, 0.2413], ["Ru", "1c", 0.5, 0.5, 0], ["Pt", "1d", 0.5, 0.5, 0.5]], "relaxed_in": "r²SCAN", "starting_structure": "a calculated one from the Alexandria database"}, "values": {"plasma_frequency_eV": 4.35, "rms_fermi_velocity_1e5_m_per_s": 7.04, "resistivity_times_mean_free_path_1e-16_ohm_m2": 20.2, "lowest_plasma_frequency_eV": 3.94, "highest_plasma_frequency_eV": 5.06, "resistivity_times_mean_free_path_along_best_axis_1e-16_ohm_m2": 16.1, "resistivity_times_mean_free_path_along_worst_axis_1e-16_ohm_m2": 23.1}, "ground_state": {"method": "r²SCAN", "program": "dft", "energy_above_hull_meV_per_atom": 0, "magnetic_order": "none"}, "notes_on_the_results": {"notes": ["The plasma frequency is 3.94 eV in the ab plane and 5.06 along c, with a root mean square of 4.35. On their own k-mesh, these sums have 0.25 states per eV and atom at the Fermi level.", "The resistivity times λ is 23.1 × 10⁻¹⁶ Ω m² in the ab plane and 16.1 along c, with a harmonic mean of 20.2."]}, "run_times": {"this_property": ["r²SCAN single point with band energies, 8 runs (4 atoms, 648 k-points): from 9 s (bands at 108 k-points) to 14 s (bands at 664 k-points) on 4 vCPUs (AMD EPYC), summing to 88 s.", "r²SCAN single point with band energies, 8 runs (4 atoms, 648 k-points): from 9 s (bands at 1,738 k-points) to 15 s (bands at 2,499 k-points) on 16 vCPUs (AMD EPYC), summing to 1.7 min.", "BoltzTraP2, band interpolation and Boltzmann transport, 4 runs (4 atoms, 5 bands): from 12 s (264 irreducible k-points) to 40 s (1,738 irreducible k-points) on 4 vCPUs (AMD EPYC), summing to 78 s.", "BoltzTraP2, band interpolation and Boltzmann transport, 2 runs (4 atoms, 5 bands): 2.2 min (4,575 irreducible k-points) and 12 min (12,495 irreducible k-points) on 32 vCPUs.", "Together these used 8.4 vCPU-hours."]}}